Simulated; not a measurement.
{"formula": "La3ScSi2", "space_group": "Immm", "property": "plasma frequency and Fermi velocity", "method": {"name": "r²SCAN", "program": "The DFT code and BoltzTraP2 26.3.1", "known_error": "In our tests on 28 metals, its plasma frequencies missed the measured ones by 13% in the median and were mostly too high, most of all in the magnets Fe and FeSn, at 1.7 and 2.6 times the measured."}, "notes": ["BoltzTraP2 interpolated the bands from 554 irreducible k-points. The sums over the Fermi surface are at 300 K, without spin–orbit coupling. The plasma frequency is Drude's, unscreened. All electrons are taken to have one mean free path λ, which isn't calculated. Correlations that make electrons heavier are left out.", "These are the figures of the magnetic order that is given, and can change much with that order."], "caution": "The crystal's structure or ground state is in some doubt; see the notes after the results.", "values": {"plasma_frequency_eV": 2.22, "rms_fermi_velocity_1e5_m_per_s": 2.68, "resistivity_times_mean_free_path_1e-16_ohm_m2": 29.1, "lowest_plasma_frequency_eV": 1.76, "highest_plasma_frequency_eV": 2.68, "resistivity_times_mean_free_path_along_best_axis_1e-16_ohm_m2": 21.8, "resistivity_times_mean_free_path_along_worst_axis_1e-16_ohm_m2": 41.5, "spin_polarisation_of_current_percent": 20}, "structure": {"cell": {"a": 4.361, "b": 4.675, "c": 16.45}, "sites": [["La", "2a", 0, 0, 0], ["La", "4j", 0.5, 0, 0.1806], ["Sc", "2c", 0.5, 0.5, 0], ["Si", "4j", 0.5, 0, 0.3739]], "relaxed_in": "r²SCAN", "starting_structure": "a calculated one from the Alexandria database"}, "ground_state": {"method": "r²SCAN", "program": "dft", "energy_above_hull_meV_per_atom": 73, "magnetic_order": "ferromagnetic"}, "notes_on_the_results": {"notes": ["The plasma frequency is 2.68 eV along a, 2.12 along b and 1.76 along c, with a root mean square of 2.22.", "The resistivity times λ is 21.8 × 10⁻¹⁶ Ω m² along a, 30.2 along b and 41.5 along c, with a harmonic mean of 29.1.", "The mean plasma frequency is 1.72 eV for the majority spin and 1.41 eV for the minority spin, which add in squares. In these sums the two spins have 0.43 and 0.30 states per eV and atom, with root-mean-square velocities of 2.70 and 2.65 × 10⁵ m/s. With one relaxation time, the current's spin polarisation is 20%, in favour of the majority spin.", "The remaining notes are on the crystal's structure and ground state.", "DFT often gives a metal weak moments that the real one lacks, so this one's may not be real."]}, "run_times": {"this_property": ["r²SCAN single point with band energies, 5 runs (6 atoms, 576 k-points, spin-polarised): from 10 s (bands at 93 k-points) to 46 s (bands at 320 k-points) on 16 vCPUs, summing to 2.1 min.", "BoltzTraP2, band interpolation and Boltzmann transport, 3 runs (6 atoms, 10 bands): from 4 s (554 irreducible k-points) to 5 s (229 irreducible k-points) on 4 vCPUs (AMD EPYC), summing to 14 s.", "Together these used 35 vCPU-minutes."]}}